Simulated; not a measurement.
{"formula": "C7H8N2O2", "space_group": "P-1", "property": "orbital make-up of the electronic states", "method": {"name": "r²SCAN+rVV10, with Löwdin's projections of the states", "program": "our DFT code", "known_error": "In our tests on 61 crystals, our DFT code and VASP agreed within 0.05 eV on a centre and 1 point on a share nine times in ten, but another choice of orbitals often changes a share by 10 to 60% of itself, and typically moves a centre by 0.1 eV, or by 0.3 for an early metal's d and 0.7 for a metal's p."}, "notes": ["Our DFT code projects the states on free atoms' orbitals, made orthogonal by Löwdin's method, and our own script averages over energy, so counts and shares are approximate.", "A shell's centre is the mean energy of the middle 80% of its filled states, over all its element's atoms, and its marks are the means around their 10% and 90% points. Its count includes its share of the bonds, so a formally empty shell has one too.", "Energies are from the valence-band top, and states are counted down to −12 eV. A shell may have gaps between its marks, so its centre is a mean and needn't be a level. Weight in a distant band can pull a mark far out, and the centre too.", "The shares of the highest filled and the lowest empty state are means over any states that are degenerate with them. Those within 0.3 eV can differ, since a flatter band nearby can outweigh that state.", "The rest of the states lies in shells that aren't named, such as most elements' outer s, or in no orbital, as between the atoms.", "The remaining notes are on the crystal's structure and ground state.", "In a crystal of molecules, the gap in r²SCAN+rVV10 was typically 35 to 45% narrower than by G₀W₀ in our tests."], "caution": "Some of these results are doubtful; see the notes after them.", "structure": {"cell": {"a": 4.289, "b": 9.057, "c": 10.174, "alpha": 111.86, "beta": 94.7, "gamma": 105.92}, "sites": [["C", "2i", 0.0643, 0.0741, 0.2888], ["C", "2i", 0.0698, 0.7953, 0.6438], ["C", "2i", 0.1834, 0.9754, 0.34], ["C", "2i", 0.1951, 0.8963, 0.1059], ["C", "2i", 0.2654, 0.8596, 0.2209], ["C", "2i", 0.3653, 0.5378, 0.8499], ["C", "2i", 0.4069, 0.5084, 0.6987], ["H", "2i", 0.0875, 0.7659, 0.5311], ["H", "2i", 0.2129, 0.9876, 0.4501], ["H", "2i", 0.1189, 0.5432, 0.864], ["H", "2i", 0.2166, 0.8467, -0.0059], ["H", "2i", 0.3466, 0.5901, 0.5374], ["H", "2i", 0.3668, 0.7638, 0.2234], ["H", "2i", 0.4537, 0.3413, 0.075], ["H", "2i", 0.4081, 0.4367, 0.8736], ["O", "2i", 0.0727, 0.0264, 0.1458], ["O", "2i", 0.4646, 0.5953, 0.3707], ["N", "2i", 0.1676, 0.7182, 0.7143], ["N", "2i", 0.3, 0.6002, 0.6383]], "relaxed_in": "r²SCAN+rVV10", "starting_structure": "a measured one from the Crystallography Open Database"}, "values": {"filled_shells": {"C 2p": {"electrons_per_atom": 2.7, "centre_eV": -5.58, "lower_mark_eV": -9.8, "upper_mark_eV": -1.5}, "H 1s": {"electrons_per_atom": 0.7, "centre_eV": -6.66, "lower_mark_eV": -10.5, "upper_mark_eV": -4.0}, "O 2p": {"electrons_per_atom": 4.4, "centre_eV": -4.75, "lower_mark_eV": -8.9, "upper_mark_eV": -1.5}, "N 2p": {"electrons_per_atom": 3.5, "centre_eV": -5.66, "lower_mark_eV": -10.8, "upper_mark_eV": -1.1}}, "shares_within_0.3_eV_of_the_valence_band_top_percent": {"C 2p": 59, "N 2p": 31, "O 2p": 9, "the rest": 1}, "shares_within_0.3_eV_of_the_conduction_band_bottom_percent": {"C 2p": 60, "N 2p": 22, "O 2p": 13, "H 1s": 2, "the rest": 4}, "shares_of_the_highest_filled_state_percent": {"C 2p": 58, "N 2p": 35, "O 2p": 7, "the rest": 1}, "shares_of_the_lowest_empty_state_percent": {"C 2p": 59, "N 2p": 21, "O 2p": 14, "H 1s": 2, "the rest": 4}}, "ground_state": {"method": "r²SCAN+rVV10", "program": "our DFT code", "energy_above_hull_meV_per_atom": 284, "magnetic_order": "none"}, "notes_on_the_results": {"notes": ["What a shell has below the lowest energy that is counted, as in the 2s bands of N, O and F, is left out, so its count can be short. That limit may run through a band here, so the marks and centres of H 1s and N 2p may depend on it.", "The remaining notes are on the crystal's structure and ground state.", "Its volume ends 10% smaller than in the measured structure from which it began. The calculation leaves out thermal and zero-point expansion."]}, "run_times": {"this_property": ["Our DFT code, r²SCAN+rVV10 single point with density of states (38 atoms, 72 k-points, 546-point k-mesh for the density of states): 45 s on 16 vCPUs (AMD EPYC)."]}}